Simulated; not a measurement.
{"formula": "C10H14Cl2F5N3Ti", "space_group": "C2/c", "property": "spin–orbit splittings at the band edges", "method": {"name": "r²SCAN with spin–orbit coupling", "program": "dft", "known_error": "In our tests on 11 semiconductors with no atom heavier than tellurium, r²SCAN's split-off energies were typically 5% under the measured ones (in Carrier and Wei, arXiv:cond-mat/0403409), while its gaps are usually too narrow, and its spin splittings have had only one test against measurement (Sakano et al., arXiv:1205.3005)."}, "notes": ["The bands, and so the gap, were made self-consistent with spin–orbit coupling, with no atom moved.", "The crystal has an inversion, which with time reversal keeps every level twofold, so no band's spins are split.", "Coordinates of k are in the reciprocal axes of the conventional cell.", "The remaining notes are on the crystal's structure and ground state.", "In a crystal of molecules, the gap in r²SCAN+rVV10 was typically 35 to 45% narrower than by G₀W₀ in our tests."], "structure": {"cell": {"a": 15.203, "b": 15.32, "c": 6.617, "beta": 109.07}, "sites": [["N", "4e", 0, 0.1847, 0.25], ["N", "8f", 0.1109, 0.3265, 0.1144], ["H", "8f", 0.063, 0.4538, 0.0153], ["H", "8f", 0.0845, 0.3051, 0.9602], ["H", "8f", 0.1531, 0.447, 0.267], ["H", "8f", 0.1795, 0.4335, 0.0265], ["H", "8f", 0.1872, 0.2104, 0.2141], ["H", "8f", 0.2282, 0.302, 0.3812], ["H", "8f", 0.2494, 0.2952, 0.1345], ["Ti", "4e", 0, 0.2967, 0.25], ["C", "4e", 0, 0.0968, 0.25], ["C", "4e", 0, 0.9113, 0.25], ["C", "8f", 0.0789, 0.0428, 0.8664], ["C", "8f", 0.0785, 0.0475, 0.3658], ["C", "8f", 0.1276, 0.4212, 0.1048], ["C", "8f", 0.1995, 0.2803, 0.2166], ["Cl", "8f", 0.0999, 0.3476, 0.5777], ["F", "4e", 0, 0.8242, 0.25], ["F", "8f", 0.1549, 0.0861, 0.9828], ["F", "8f", 0.1555, 0.0889, 0.4838]], "relaxed_in": "r²SCAN+rVV10", "starting_structure": "a measured one from the Crystallography Open Database"}, "values": {"r²SCAN_gap_without_the_coupling_eV": 2.18, "r²SCAN_gap_with_the_coupling_eV": 2.18, "valence_top_at": "zone-boundary point k = (0, 1, 0)", "conduction_bottom_at": "Γ", "valence_spin_splitting_meV": 0, "valence_spin_splitting_coefficient_α_eV_Å": 0, "conduction_spin_splitting_meV": 0, "conduction_spin_splitting_coefficient_α_eV_Å": 0}, "ground_state": {"method": "r²SCAN+rVV10", "program": "dft", "energy_above_hull_meV_per_atom": 392, "magnetic_order": "none"}, "notes_on_the_results": {"notes": ["Without the coupling, neither edge is a threefold level that lies clear of the other bands, so no split-off energy is given.", "The remaining notes are on the crystal's structure and ground state.", "Its volume ends 6% smaller than in the measured structure from which it began. The calculation leaves out thermal and zero-point expansion."]}, "run_times": {"this_property": ["r²SCAN single point, 2 runs (70 atoms): 13 s (18 k-points) and 33 s (75 k-points) on 16 vCPUs (Intel Xeon).", "r²SCAN single point with band energies, 2 runs (70 atoms, 18 k-points): 18 s (bands at 40 k-points) and 22 s (bands at 10 k-points) on 16 vCPUs (Intel Xeon).", "r²SCAN+SOC single point with band energies (70 atoms, 18 k-points, with a search for the band edges over many further k-points): 78 s on 16 vCPUs (Intel Xeon).", "Together these used 44 vCPU-minutes."]}}